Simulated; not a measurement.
{"formula": "Co2Ni2Ir", "space_group": "C2/m", "property": "relaxed structure and formation energy", "method": {"name": "r²SCAN", "program": "dft", "known_error": "On magnetic metals in our tests, it missed measured formation enthalpies by 0.08 eV per atom and volumes by 2% on average. Its competing phases and elements may have used any of our builds. Put on one zero, their energies agreed within 0.13 meV per atom in nine of ten, but about one magnetic run in fifty ended in another state."}, "notes": ["A learned potential took the relaxation's first steps, and DFT finished it. No distortion of lower symmetry was looked for, except any that an order of spins or orbitals brings, so the crystal may be unstable against one.", "The values with spin–orbit coupling rest on a further run, with no atom moved and the spins started along c. All the others leave it out.", "The hull is built from a list of measured and predicted phases of these elements, in the same method. Most of those were relaxed by a learned potential and then loosely by DFT, which in a few left the potential's cell as it was.", "In our tests the cohesive energies of 22 transition metals missed by 0.4 eV per atom on average, and a compound carries its elements' errors in proportion.", "The states at the Fermi level are averaged over about 0.1 eV.", "The formation energy is relative to ferromagnetic fcc Co (lower in r²SCAN than its usual form), ferromagnetic fcc Ni and fcc Ir.", "Our list of phases has no other structure of this formula, so none was compared.", "r²SCAN puts the magnetic metals Cr, Fe and Co too low in energy beside many of their compounds, so one that has been made can seem unstable, most of all where that element is among its competing phases. In our tests, the formation energies of CoSb, Co₂P, Zr₂Co, HfCo₂, FeGe, FeSi and Cr₃Si lay about 0.1 to 0.2 eV per atom above measured ones, but those of Pt's alloys with Cr or Fe (CrPt₃, FePt, FePt₃ and Fe₃Pt) lay about as far below.", "The magnetic orders were compared without spin–orbit coupling, which is strong on Ir, and can change which is lowest.", "r²SCAN can give a metal moments that are too large, or that the real one lacks, and can choose the wrong order."], "values": {"formation_energy_eV_per_atom": 0.016, "energy_above_hull_meV_per_atom": 37, "cohesive_energy_eV_per_atom": 5.16, "band_gap_eV": 0.0, "states_at_fermi_level_per_eV_per_atom": 0.81, "unenhanced_sommerfeld_coefficient_mJ_per_K2_per_mol_of_atoms": 1.91, "density_g_per_cm3": 12.31, "volume_Å3_per_atom": 11.53, "magnetic_order": "ferromagnetic", "kind_of_order_is_decided_in_this_method": true, "net_moment_μB_per_formula_unit": 6.21, "formation_energy_with_spin_orbit_eV_per_atom": 0.013, "band_gap_with_spin_orbit_eV": 0.0, "states_at_fermi_level_with_spin_orbit_per_eV_per_atom": 0.83, "dimensions_of_bonding": 3, "is_polar": false, "nearest_neighbours_Å": {"Co–Co": 2.45, "Ni–Ni": 2.5, "Co–Ir": 2.52}, "neighbours": {"Co": "3 Co (1 at 2.45 and 2 at 2.58 Å), 6 Ni (2 at 2.50, 3 at 2.54 and 1 at 2.55 Å) and 3 Ir (1 at 2.52 and 2 at 2.55 Å) [cuboctahedron]", "Ni": "3 Ni (1 at 2.50 and 2 at 2.55 Å), 6 Co (2 at 2.50, 3 at 2.54 and 1 at 2.55 Å) and 3 Ir (1 at 2.53 and 2 at 2.56 Å) [cuboctahedron]", "Ir": "6 Co (2 at 2.52 and 4 at 2.55 Å) and 6 Ni (2 at 2.53 and 4 at 2.56 Å) [cuboctahedron]"}, "shortest_distances_of_other_pairs_Å": {"Ir–Ir": 3.63}, "lowest_mixture_of_other_formulas": [{"formula": "Co3Ni", "space_group": "P6_3/mmc", "share_of_atoms": 0.4, "formation_energy_eV_per_atom": -0.021, "structure_is_from": "the Materials Project"}, {"formula": "NiIr", "space_group": "I4_1/amd", "share_of_atoms": 0.4, "formation_energy_eV_per_atom": -0.021, "structure_is_from": "Alexandria"}, {"formula": "CoNi", "space_group": "Pmma", "share_of_atoms": 0.2, "formation_energy_eV_per_atom": -0.024, "structure_is_from": "our own calculations"}], "energy_above_that_mixture_meV_per_atom": 37}, "structure": {"cell": {"a": 7.942, "b": 3.629, "c": 5.6, "beta": 134.39}, "sites": [["Co", "4i", 0.4017, 0, 0.2078], ["Ni", "4i", 0.1983, 0, 0.6004], ["Ir", "2a", 0, 0, 0]], "relaxed_in": "r²SCAN", "before_relaxation": {"source": "a calculated one from the Alexandria database", "space_group": "C2/m", "cell": {"a": 8.044, "b": 3.625, "c": 5.662, "beta": 134.49}, "sites": [["Co", "4i", 0.3996, 0, 0.2046], ["Ni", "4i", 0.199, 0, 0.6003], ["Ir", "2a", 0, 0, 0]]}}, "run_times": {"relaxation_and_ground_state": ["The learned potential PET-OMat, first guess at the structure, which DFT may not use (5 atoms): 11 s on 4 vCPUs (AMD EPYC).", "r²SCAN single point, 12 runs (5 atoms): from 10 s (160 k-points, spin-polarised) to 35 s (600 k-points, spin-polarised, light settings) on 4 vCPUs (AMD EPYC), summing to 3.9 min.", "r²SCAN single point, 22 runs (spin-polarised): from 8 s (10 atoms, 288 k-points, light settings) to 32 s (10 atoms, 810 k-points) on 16 vCPUs (AMD EPYC), summing to 4.6 min.", "r²SCAN relaxation, 2 runs (spin-polarised, 6 steps): 16 s (5 atoms, 768 k-points) and 29 s (10 atoms, 320 k-points) on 16 vCPUs (AMD EPYC).", "r²SCAN single point with band energies, 2 runs (5 atoms, 1,620 k-points, bands at 469 k-points, spin-polarised): 17 to 24 s each on 16 vCPUs.", "r²SCAN single point with density of states (5 atoms, 360 k-points, 2,880-point k-mesh for the density of states, spin-polarised): 14 s on 16 vCPUs (AMD EPYC).", "r²SCAN+SOC single point with density of states (5 atoms, 360 k-points, 2,880-point k-mesh for the density of states): 44 s on 16 vCPUs (AMD EPYC).", "Together these used 2.1 vCPU-hours."]}}